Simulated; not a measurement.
{"series": "A molecule parts over two of the surface's atoms (the etchant: HF; the surface: fluorinated bixbyite In₂O₃(111), with 10.1 F per nm²; the site: 2; the cation's halogens: F₃; the atoms to which its halves are drawn: In and O)", "what_changes": "the proton's relay", "about": "These values are gathered from the members' own records, and the series may have further members that aren't given here. A pair of members is compared in the methods that have both. The methods disagree on it if two put it in opposite orders, each by more than any stated margin, and it's otherwise too close to tell if one is within that margin. Signs are counted likewise. A percentage is null where the mean size is within the margin. Agreement between methods doesn't show that they're right.", "quantities": [{"quantity": "the barrier from the lowest earlier minimum on the surface to the saddle, in eV", "methods_and_checks": ["Plane-wave PAW DFT on slabs in VASP 6.6.1, with no zero-point terms. A learned potential proposed the structures, r²SCAN+rVV10 converged them, and any other method is a single point on those. This sort of step hasn't been checked against measurements. Where 17 saddles from the same search were set against experiments, mostly for small molecules on silicon and metals, r²SCAN+rVV10's energy from the gas was off by 0.38 eV on average (70% of their mean size), and too low in 16. These checks, and any counts of repeated searches, are from calculations in our DFT code, another code. The quickest 26 of 28 steps that were searched afresh in both codes had the same sort of outcome, though in one a search found only a part of the path. Their r²SCAN+rVV10 barriers and other energies differed by a mean 0.018 eV (under 2%), and by at most 0.05 eV but for two reaction energies (0.13 and 0.28 eV), whose searches probably found different products. The other 2 weren't compared. RPBE has no dispersion term, so can put a state that dispersion binds, as it does a large adsorbed molecule, far too high. The methods' agreement is therefore also counted without it."], "members": [{"member": "HF", "note": "Its own record lists a doubt. Its path also pulls a cation from its site. Its path starts after some of the surface's atoms have changed their bonds, whose barrier wasn't calculated.", "r²SCAN+rVV10": 1.22, "HSE06-D3(BJ)": 1.25, "rev-vdW-DF2": 1.09, "RPBE": 0.73}, {"member": "H₂O", "note": "Its own record lists a doubt. Its path also pulls a cation from its site.", "r²SCAN+rVV10": 1.3, "HSE06-D3(BJ)": 1.57, "rev-vdW-DF2": 1.22, "RPBE": 1.06}, {"member": "none", "note": "Its own record lists a doubt. Its path also pulls a cation from its site.", "r²SCAN+rVV10": 1.3, "HSE06-D3(BJ)": 1.31, "rev-vdW-DF2": 1.2, "RPBE": 0.94}], "agreement": {"margin": 0.03, "all methods but RPBE": {"on_each_member's_sign": {"agree": 3, "disagree": 0}, "on_each_pair's_order": {"agree": 2, "disagree": 0, "too_close_to_tell": 1}}, "all methods": {"on_each_member's_sign": {"agree": 3, "disagree": 0}, "on_each_pair's_order": {"agree": 2, "disagree": 0, "too_close_to_tell": 1}}, "HSE06-D3(BJ) against r²SCAN+rVV10": {"on_each_member's_sign": {"agree": 3, "disagree": 0}, "on_each_pair's_order": {"agree": 2, "disagree": 0, "too_close_to_tell": 1}, "mean_difference": 0.103, "mean_absolute_difference_as_percent_of_the_mean_size": 8.1, "mean_absolute_difference_in_changes_between_members_as_percent_of_their_mean_size": 325.0}, "rev-vdW-DF2 against r²SCAN+rVV10": {"on_each_member's_sign": {"agree": 3, "disagree": 0}, "on_each_pair's_order": {"agree": 2, "disagree": 0, "too_close_to_tell": 1}, "mean_difference": -0.103, "mean_absolute_difference_as_percent_of_the_mean_size": 8.1, "mean_absolute_difference_in_changes_between_members_as_percent_of_their_mean_size": 62.5}, "RPBE against r²SCAN+rVV10": {"on_each_member's_sign": {"agree": 3, "disagree": 0}, "on_each_pair's_order": {"agree": 2, "disagree": 0, "too_close_to_tell": 1}, "mean_difference": -0.363, "mean_absolute_difference_as_percent_of_the_mean_size": 28.5, "mean_absolute_difference_in_changes_between_members_as_percent_of_their_mean_size": 312.5}}}, {"quantity": "the largest rise on the whole way from the reactants to the products, any desorption included, in eV", "methods_and_checks": ["Plane-wave PAW DFT on slabs in VASP 6.6.1, with no zero-point terms. A learned potential proposed the structures, r²SCAN+rVV10 converged them, and any other method is a single point on those. This sort of step hasn't been checked against measurements. Where 17 saddles from the same search were set against experiments, mostly for small molecules on silicon and metals, r²SCAN+rVV10's energy from the gas was off by 0.38 eV on average (70% of their mean size), and too low in 16. These checks, and any counts of repeated searches, are from calculations in our DFT code, another code. The quickest 26 of 28 steps that were searched afresh in both codes had the same sort of outcome, though in one a search found only a part of the path. Their r²SCAN+rVV10 barriers and other energies differed by a mean 0.018 eV (under 2%), and by at most 0.05 eV but for two reaction energies (0.13 and 0.28 eV), whose searches probably found different products. The other 2 weren't compared. RPBE has no dispersion term, so can put a state that dispersion binds, as it does a large adsorbed molecule, far too high. The methods' agreement is therefore also counted without it."], "members": [{"member": "HF", "note": "Its own record lists a doubt. Its path also pulls a cation from its site. Its path starts after some of the surface's atoms have changed their bonds, whose barrier wasn't calculated. It includes the relay's own desorption.", "r²SCAN+rVV10": 1.29, "HSE06-D3(BJ)": 1.25, "rev-vdW-DF2": 1.16, "RPBE": 0.73}, {"member": "H₂O", "note": "Its own record lists a doubt. Its path also pulls a cation from its site. It includes the relay's own desorption.", "r²SCAN+rVV10": 1.65, "HSE06-D3(BJ)": 1.64, "rev-vdW-DF2": 1.6, "RPBE": 1.08}, {"member": "none", "note": "Its own record lists a doubt. Its path also pulls a cation from its site.", "r²SCAN+rVV10": 1.3, "HSE06-D3(BJ)": 1.31, "rev-vdW-DF2": 1.2, "RPBE": 0.94}], "agreement": {"margin": 0.03, "all methods but RPBE": {"on_each_member's_sign": {"agree": 3, "disagree": 0}, "on_each_pair's_order": {"agree": 2, "disagree": 0, "too_close_to_tell": 1}}, "all methods": {"on_each_member's_sign": {"agree": 3, "disagree": 0}, "on_each_pair's_order": {"agree": 2, "disagree": 0, "too_close_to_tell": 1}}, "HSE06-D3(BJ) against r²SCAN+rVV10": {"on_each_member's_sign": {"agree": 3, "disagree": 0}, "on_each_pair's_order": {"agree": 2, "disagree": 0, "too_close_to_tell": 1}, "mean_difference": -0.0133, "mean_absolute_difference_as_percent_of_the_mean_size": 1.4, "mean_absolute_difference_in_changes_between_members_as_percent_of_their_mean_size": 13.9}, "rev-vdW-DF2 against r²SCAN+rVV10": {"on_each_member's_sign": {"agree": 3, "disagree": 0}, "on_each_pair's_order": {"agree": 2, "disagree": 0, "too_close_to_tell": 1}, "mean_difference": -0.0933, "mean_absolute_difference_as_percent_of_the_mean_size": 6.6, "mean_absolute_difference_in_changes_between_members_as_percent_of_their_mean_size": 22.2}, "RPBE against r²SCAN+rVV10": {"on_each_member's_sign": {"agree": 3, "disagree": 0}, "on_each_pair's_order": {"agree": 2, "disagree": 0, "too_close_to_tell": 1}, "mean_difference": -0.497, "mean_absolute_difference_as_percent_of_the_mean_size": 35.1, "mean_absolute_difference_in_changes_between_members_as_percent_of_their_mean_size": 58.3}}}, {"quantity": "the saddle's energy from the gas, in eV", "methods_and_checks": ["Plane-wave PAW DFT on slabs in VASP 6.6.1, with no zero-point terms. A learned potential proposed the structures, r²SCAN+rVV10 converged them, and any other method is a single point on those. This sort of step hasn't been checked against measurements. Where 17 saddles from the same search were set against experiments, mostly for small molecules on silicon and metals, r²SCAN+rVV10's energy from the gas was off by 0.38 eV on average (70% of their mean size), and too low in 16. These checks, and any counts of repeated searches, are from calculations in our DFT code, another code. The quickest 26 of 28 steps that were searched afresh in both codes had the same sort of outcome, though in one a search found only a part of the path. Their r²SCAN+rVV10 barriers and other energies differed by a mean 0.018 eV (under 2%), and by at most 0.05 eV but for two reaction energies (0.13 and 0.28 eV), whose searches probably found different products. The other 2 weren't compared. RPBE has no dispersion term, so can put a state that dispersion binds, as it does a large adsorbed molecule, far too high. The methods' agreement is therefore also counted without it."], "members": [{"member": "HF", "note": "Its own record lists a doubt. Its path also pulls a cation from its site. Its path starts after some of the surface's atoms have changed their bonds, whose barrier wasn't calculated.", "r²SCAN+rVV10": -0.39, "HSE06-D3(BJ)": -0.01, "rev-vdW-DF2": -0.22, "RPBE": 0.26}, {"member": "H₂O", "note": "Its own record lists a doubt. Its path also pulls a cation from its site.", "r²SCAN+rVV10": -0.67, "HSE06-D3(BJ)": -0.32, "rev-vdW-DF2": -0.52, "RPBE": 0.02}, {"member": "none", "note": "Its own record lists a doubt. Its path also pulls a cation from its site.", "r²SCAN+rVV10": 0.31, "HSE06-D3(BJ)": 0.53, "rev-vdW-DF2": 0.38, "RPBE": 0.55}], "agreement": {"margin": 0.03, "all methods but RPBE": {"on_each_member's_sign": {"agree": 2, "disagree": 0, "too_close_to_tell": 1}, "on_each_pair's_order": {"agree": 3, "disagree": 0}}, "all methods": {"on_each_member's_sign": {"agree": 1, "disagree": 1, "too_close_to_tell": 1}, "on_each_pair's_order": {"agree": 3, "disagree": 0}}, "HSE06-D3(BJ) against r²SCAN+rVV10": {"on_each_member's_sign": {"agree": 2, "disagree": 0, "too_close_to_tell": 1}, "on_each_pair's_order": {"agree": 3, "disagree": 0}, "mean_difference": 0.317, "mean_absolute_difference_as_percent_of_the_mean_size": 69.3, "mean_absolute_difference_in_changes_between_members_as_percent_of_their_mean_size": 16.3}, "rev-vdW-DF2 against r²SCAN+rVV10": {"on_each_member's_sign": {"agree": 3, "disagree": 0}, "on_each_pair's_order": {"agree": 3, "disagree": 0}, "mean_difference": 0.13, "mean_absolute_difference_as_percent_of_the_mean_size": 28.5, "mean_absolute_difference_in_changes_between_members_as_percent_of_their_mean_size": 10.2}, "RPBE against r²SCAN+rVV10": {"on_each_member's_sign": {"agree": 1, "disagree": 1, "too_close_to_tell": 1}, "on_each_pair's_order": {"agree": 3, "disagree": 0}, "mean_difference": 0.527, "mean_absolute_difference_as_percent_of_the_mean_size": 115.3, "mean_absolute_difference_in_changes_between_members_as_percent_of_their_mean_size": 45.9}}}, {"quantity": "the adsorption energy, in eV", "methods_and_checks": ["Plane-wave PAW DFT on slabs in VASP 6.6.1, with no zero-point terms. A learned potential proposed the structures, r²SCAN+rVV10 converged them, and any other method is a single point on those. This sort of step hasn't been checked against measurements. Where 17 saddles from the same search were set against experiments, mostly for small molecules on silicon and metals, r²SCAN+rVV10's energy from the gas was off by 0.38 eV on average (70% of their mean size), and too low in 16. These checks, and any counts of repeated searches, are from calculations in our DFT code, another code. The quickest 26 of 28 steps that were searched afresh in both codes had the same sort of outcome, though in one a search found only a part of the path. Their r²SCAN+rVV10 barriers and other energies differed by a mean 0.018 eV (under 2%), and by at most 0.05 eV but for two reaction energies (0.13 and 0.28 eV), whose searches probably found different products. The other 2 weren't compared. RPBE has no dispersion term, so can put a state that dispersion binds, as it does a large adsorbed molecule, far too high. The methods' agreement is therefore also counted without it."], "members": [{"member": "HF", "note": "Its own record lists a doubt. Its path also pulls a cation from its site. Its path starts after some of the surface's atoms have changed their bonds, whose barrier wasn't calculated.", "r²SCAN+rVV10": -1.61, "HSE06-D3(BJ)": -1.25, "rev-vdW-DF2": -1.3, "RPBE": -0.47}, {"member": "H₂O", "note": "Its own record lists a doubt. Its path also pulls a cation from its site.", "r²SCAN+rVV10": -1.97, "HSE06-D3(BJ)": -1.9, "rev-vdW-DF2": -1.74, "RPBE": -1.04}, {"member": "none", "note": "Its own record lists a doubt. Its path also pulls a cation from its site.", "r²SCAN+rVV10": -0.99, "HSE06-D3(BJ)": -0.78, "rev-vdW-DF2": -0.82, "RPBE": -0.38}], "agreement": {"margin": 0.03, "all methods but RPBE": {"on_each_member's_sign": {"agree": 3, "disagree": 0}, "on_each_pair's_order": {"agree": 3, "disagree": 0}}, "all methods": {"on_each_member's_sign": {"agree": 3, "disagree": 0}, "on_each_pair's_order": {"agree": 3, "disagree": 0}}, "HSE06-D3(BJ) against r²SCAN+rVV10": {"on_each_member's_sign": {"agree": 3, "disagree": 0}, "on_each_pair's_order": {"agree": 3, "disagree": 0}, "mean_difference": 0.213, "mean_absolute_difference_as_percent_of_the_mean_size": 14.0, "mean_absolute_difference_in_changes_between_members_as_percent_of_their_mean_size": 29.6}, "rev-vdW-DF2 against r²SCAN+rVV10": {"on_each_member's_sign": {"agree": 3, "disagree": 0}, "on_each_pair's_order": {"agree": 3, "disagree": 0}, "mean_difference": 0.237, "mean_absolute_difference_as_percent_of_the_mean_size": 15.5, "mean_absolute_difference_in_changes_between_members_as_percent_of_their_mean_size": 14.3}, "RPBE against r²SCAN+rVV10": {"on_each_member's_sign": {"agree": 3, "disagree": 0}, "on_each_pair's_order": {"agree": 3, "disagree": 0}, "mean_difference": 0.893, "mean_absolute_difference_as_percent_of_the_mean_size": 58.6, "mean_absolute_difference_in_changes_between_members_as_percent_of_their_mean_size": 54.1}}}, {"quantity": "the reaction energy, in eV", "methods_and_checks": ["Plane-wave PAW DFT on slabs in VASP 6.6.1, with no zero-point terms. A learned potential proposed the structures, r²SCAN+rVV10 converged them, and any other method is a single point on those. This sort of step hasn't been checked against measurements. Where 17 saddles from the same search were set against experiments, mostly for small molecules on silicon and metals, r²SCAN+rVV10's energy from the gas was off by 0.38 eV on average (70% of their mean size), and too low in 16. These checks, and any counts of repeated searches, are from calculations in our DFT code, another code. The quickest 26 of 28 steps that were searched afresh in both codes had the same sort of outcome, though in one a search found only a part of the path. Their r²SCAN+rVV10 barriers and other energies differed by a mean 0.018 eV (under 2%), and by at most 0.05 eV but for two reaction energies (0.13 and 0.28 eV), whose searches probably found different products. The other 2 weren't compared. RPBE has no dispersion term, so can put a state that dispersion binds, as it does a large adsorbed molecule, far too high. The methods' agreement is therefore also counted without it. A relay comes back unchanged, so it can't change this energy. Any differences here only show which forms of the surface and the product each case's search found."], "members": [{"member": "HF", "note": "Its own record lists a doubt. Its path also pulls a cation from its site. Its path starts after some of the surface's atoms have changed their bonds, whose barrier wasn't calculated.", "r²SCAN+rVV10": -0.32, "HSE06-D3(BJ)": -0.26, "rev-vdW-DF2": -0.14, "RPBE": 0.05}, {"member": "H₂O", "note": "Its own record lists a doubt. Its path also pulls a cation from its site.", "r²SCAN+rVV10": -0.32, "HSE06-D3(BJ)": -0.25, "rev-vdW-DF2": -0.14, "RPBE": 0.04}, {"member": "none", "note": "Its own record lists a doubt. Its path also pulls a cation from its site. Its path ends as *InF₃–F + H (on 1 O).", "r²SCAN+rVV10": -0.32, "HSE06-D3(BJ)": -0.25, "rev-vdW-DF2": -0.14, "RPBE": 0.04}], "agreement": {"margin": 0.03, "all methods but RPBE": {"on_each_member's_sign": {"agree": 3, "disagree": 0}, "on_each_pair's_order": {"agree": 0, "disagree": 0, "too_close_to_tell": 3}}, "all methods": {"on_each_member's_sign": {"agree": 0, "disagree": 3}, "on_each_pair's_order": {"agree": 0, "disagree": 0, "too_close_to_tell": 3}}, "HSE06-D3(BJ) against r²SCAN+rVV10": {"on_each_member's_sign": {"agree": 3, "disagree": 0}, "on_each_pair's_order": {"agree": 0, "disagree": 0, "too_close_to_tell": 3}, "mean_difference": 0.0667, "mean_absolute_difference_as_percent_of_the_mean_size": 20.8, "mean_absolute_difference_in_changes_between_members_as_percent_of_their_mean_size": null}, "rev-vdW-DF2 against r²SCAN+rVV10": {"on_each_member's_sign": {"agree": 3, "disagree": 0}, "on_each_pair's_order": {"agree": 0, "disagree": 0, "too_close_to_tell": 3}, "mean_difference": 0.18, "mean_absolute_difference_as_percent_of_the_mean_size": 56.3, "mean_absolute_difference_in_changes_between_members_as_percent_of_their_mean_size": null}, "RPBE against r²SCAN+rVV10": {"on_each_member's_sign": {"agree": 0, "disagree": 3}, "on_each_pair's_order": {"agree": 0, "disagree": 0, "too_close_to_tell": 3}, "mean_difference": 0.363, "mean_absolute_difference_as_percent_of_the_mean_size": 113.5, "mean_absolute_difference_in_changes_between_members_as_percent_of_their_mean_size": null}}}]}